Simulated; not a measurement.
{"formula": "Co4CuGa5", "space_group": "P4/mmm", "property": "magnetic moments under pressure", "method": {"name": "r²SCAN, from cells of slightly less and more volume with the shape and atoms relaxed, at 0 K", "program": "dft", "known_error": "In our tests of r²SCAN on three strongly magnetic metals, the net moment's fall with pressure was within 12% of the measured one in two of them, but three times too small in YFe₂, and in 29 crystals whose d ln m/d ln V was 1 or more, another meta-GGA found no magnetic order in half, and typically differed by a factor of two in the rest."}, "notes": ["The remaining notes are on the crystal's structure and ground state.", "r²SCAN puts the magnetic metals Cr, Fe and Co too low in energy beside many of their compounds, so one that has been made can seem unstable, most of all where that element is among its competing phases.", "r²SCAN can give a metal moments that are too large, or that the real one lacks, and can choose the wrong order."], "values": {"log_moment_slope_with_log_volume": 2.28, "hydrostatic_bulk_modulus_GPa": 168}, "structure": {"cell": {"a": 2.876, "c": 14.44}, "sites": [["Co", "2g", 0, 0, 0.2066], ["Co", "2g", 0, 0, 0.4029], ["Cu", "1a", 0, 0, 0], ["Ga", "1d", 0.5, 0.5, 0.5], ["Ga", "2h", 0.5, 0.5, 0.11], ["Ga", "2h", 0.5, 0.5, 0.3048]], "relaxed_in": "r²SCAN", "starting_structure": "a calculated one from the Alexandria database"}, "ground_state": {"method": "r²SCAN", "program": "dft", "energy_above_hull_meV_per_atom": 35, "magnetic_order": "antiferromagnetic"}, "notes_on_the_results": {"notes": ["With 2% less and more volume (steps of 0.02 in ln V), and the shape and atoms relaxed, in the same magnetic order, the pressure changes by +3.53 and −3.19 GPa, which is a bulk modulus of 168 GPa. Each 1% of volume changes a by 0.34% and c by 0.33%.", "The integral of the spin density's size, which is 0.36 μB per atom, changes by −4.50% when squeezed and by +4.62% when stretched, so d ln m/d ln V is 2.28."]}, "run_times": {"this_property": ["r²SCAN relaxation in a fixed cell, 5 runs (10 atoms, 864 k-points, spin-polarised): from 19 s (1 step) to 50 s (4 steps) on 16 vCPUs (AMD EPYC), summing to 2.7 min."]}}